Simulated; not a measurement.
{"formula": "Ta4NiGe", "space_group": "P4/mcc", "property": "optical response and colour of a metal", "method": {"name": "r²SCAN", "program": "dft", "known_error": "In our tests on 21 metals, its reflectance near 633 nm missed the measured one by 4 percentage points in the median, but by 19 to 28 in copper, TiN and AuAl₂, and in an earlier test by 38 in VN."}, "notes": ["The spectrum is that of independent particles, without local fields or spin–orbit coupling. The free electrons' damping isn't calculated, but taken as 0.1 eV. The transitions between bands are smeared by 0.1 eV, and their lifetimes, which would smooth peaks and dips, are left out.", "A reflectance is a flat surface's at normal incidence, and the colour is that of its mirror reflection in daylight. They and ε are means over polarisations. The film is free-standing and has that mean ε, and the sunlight is AM1.5G. The sphere is far smaller than the wavelength, and a value for a range is a mean over photon energy.", "The lowest plasmon is taken as the first energy at which ε₁ rises through zero with an ε₂ under 2, or under 5 if that zero is sharp. The strongest peak of energy loss can lie far higher. Over 8 eV ε₁ often grazes zero, so the plasmon can be many eV wide, and another zero could have counted. Its energy hasn't been tested against measurement."], "values": {"unscreened_plasma_energy_of_free_electrons_eV": 2.52, "least_unscreened_plasma_energy_over_polarisations_eV": 2.04, "polarisation_of_plasmon_and_onset": "along c", "lowest_plasmon_eV": 19.75, "interband_onset_eV": null, "reflectance_percent": {"450 nm": 52, "550 nm": 54, "633 nm": 54, "650 nm": 54}, "permittivity_at_633_nm": {"ε1": 6.7, "ε2": 25}, "interband_ε2": {"0.5 eV": 61, "0.75 eV": 39, "1 eV": 38, "1.25 eV": 29, "1.5 eV": 32, "2 eV": 24, "3 eV": 19, "5 eV": 11}, "colour_CIELAB": {"L*": 79, "a*": -2, "b*": 2, "C*": 2}, "sunlight_absorbed_by_an_opaque_piece_percent": 44, "daylight_through_a_10_nm_film_percent": 18, "width_of_hyperbolic_range_eV": 0.0, "absorption_of_a_small_sphere_in_water_um2_per_um3": {"400 to 700 nm": 11, "700 to 1350 nm": 3.9}, "mean_interband_ε2_from_800_to_2500_nm": 37}, "structure": {"cell": {"a": 6.254, "c": 4.952}, "sites": [["Ta", "8m", 0.148, 0.332, 0], ["Ni", "2a", 0, 0, 0.25], ["Ge", "2c", 0.5, 0.5, 0.25]], "relaxed_in": "r²SCAN", "starting_structure": "a calculated one, made by putting other elements into a structure from the Materials Project or the Crystallography Open Database and relaxing it with the learned potential PET-OMat"}, "ground_state": {"method": "r²SCAN", "program": "dft", "energy_above_hull_meV_per_atom": 45, "magnetic_order": "none"}, "notes_on_the_results": {"notes": ["The free electrons' plasma energy is 2.52 eV (2.0 across c and 3.3 along c). The plasmon is given for light polarised along c, where the crystal conducts best. That polarisation's ε₁ first rises through zero at 0.70 eV, but with an ε₂ of 39 that is too damped to count as a plasmon. The lowest zero that is sharp, or has little loss, is the plasmon at 19.75 eV.", "Up to 8 eV, the mean ε₂ of the transitions between bands has a local peak of 11 at 6.8 eV. For light polarised along c, the ε₂ of the transitions between bands is already over 1 at 0.3 eV, the lowest energy that is looked at, so no onset is given. A clear window, in which it stays under 1 just above the plasmon, is looked for only where the plasmon lies under 5 eV.", "The absorption of a small sphere of it in water has no strong, clear peak between 0.5 and 5 eV, but rises to 46 μm² per μm³ by 5 eV. The sphere's plasmon needs ε₁ near −3.5 and a small ε₂.", "From 5.64 eV to 6.41 eV, ε₁ is negative for one polarisation and positive for another, and that is the widest of several such stretches. But to count as hyperbolic it has to be larger in size than ε₂ in both, and no such range is 0.05 eV wide. Within that stretch it comes nearest at 5.88 eV, where ε is 0.84 + 9.3i across c and −1.7 + 9.3i along c.", "The remaining notes are on the crystal's structure and ground state.", "The crystal lies 45 meV per atom above another structure of this formula, one built by analogy with a form of Ta₄CoNi, in space group I422."]}, "run_times": {"this_property": ["r²SCAN single point with independent-particle optics (12 atoms, 300 k-points, 150-point k-mesh for the optics, 197 bands, k·p interpolation between the k-points): 70 s on 4 vCPUs (AMD EPYC)."]}}